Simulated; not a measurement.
{"formula": "Rb2TlAcF8", "space_group": "P2/m", "property": "effective masses", "method": {"name": "r²SCAN without spin–orbit coupling or phonons, as the bare bands' conductivity masses, averaged over each edge's carriers at 300 K", "program": "The DFT code and BoltzTraP2 26.3.1"}, "notes": ["A carrier's mass is the harmonic mean over directions.", "The distance to the next band is the least at one k-point, among the states within 0.1 eV of the edge.", "Spin–orbit coupling on its heavy atoms can change the masses markedly.", "Values are capped at 50 mₑ. A heavier mass is only rough, and the interpolation's noise can make it far too light.", "Coordinates of k are in the reciprocal axes of the conventional cell.", "The remaining notes are on the crystal's structure and ground state.", "The gap of a halide in r²SCAN is typically 25 to 35% too narrow, by our tests."], "caution": "Some of these results are doubtful; see the notes after them.", "values": {"electron_mass_mₑ": 1.1, "electron_masses_by_direction_mₑ": {"along a": 0.79, "along b": 1.3, "normal to the ab plane": 1.6}, "electron_density_of_states_mass_mₑ": 1.1, "effective_density_of_conduction_states_at_300_K_per_cm3": 2.9e+19, "conduction_bottom_at": "Γ", "distance_to_the_next_conduction_band_eV": 3.48, "hole_mass_mₑ": 14, "hole_masses_by_direction_mₑ": {"along a": 7.4, "along b": 15, "normal to the ab plane": "over 50"}, "hole_density_of_states_mass_mₑ": 13, "effective_density_of_valence_states_at_300_K_per_cm3": 1.2e+21, "valence_top_at": "zone-boundary point k = (0.5, 0, 0)", "distance_to_the_next_valence_band_eV": 0.0}, "structure": {"cell": {"a": 4.148, "b": 8.044, "c": 6.52, "beta": 93.17}, "sites": [["Rb", "2i", 0, 0.235, 0], ["Tl", "1g", 0.5, 0, 0.5], ["Ac", "1h", 0.5, 0.5, 0.5], ["F", "2m", 0.0591, 0, 0.3102], ["F", "2n", 0.0078, 0.5, 0.7163], ["F", "4o", 0.4659, 0.2314, 0.7016]], "relaxed_in": "r²SCAN", "starting_structure": "a calculated one from the Alexandria database"}, "ground_state": {"method": "r²SCAN", "program": "dft", "energy_above_hull_meV_per_atom": 69, "magnetic_order": "none"}, "notes_on_the_results": {"notes": ["Holes, whose edge lies at the zone-boundary point k = (0.5, 0, 0): 7.39 mₑ along a, 15.1 along b and 79 normal to the ab plane, with a harmonic mean of 14.0. Their density-of-states mass, with all bands and valleys, is 13.5 mₑ. At the edge's own wavevector, the next band lies 0.10 eV lower. Among the states within 0.1 eV of the edge, that vertical distance falls to zero.", "HSE06 puts the valence top at zone-boundary point k = (0.5, 0.5, −0.5), so the holes' masses may differ from these."], "on_the_method": {"known_error": "We have no test on bands as narrow as its holes', whose masses depend strongly on the functional, and whose real carriers often hop as small polarons, while in our tests the electrons' masses of 12 semiconductors were 8% off HSE06's."}}, "run_times": {"this_property": ["r²SCAN single point with band energies, 5 runs (12 atoms, 54 k-points): from 5 s (bands at 82 k-points) to 31 s (bands at 320 k-points) on 16 vCPUs, summing to 81 s.", "BoltzTraP2, band interpolation and Boltzmann transport (12 atoms, 7 bands, 563 irreducible k-points): 8 s on 4 vCPUs (AMD EPYC).", "Together these used 22 vCPU-minutes."]}}